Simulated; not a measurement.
{"formula": "TiS2", "space_group": "R-3m", "property": "shifts of the vibrations at Γ with pressure", "method": {"name": "harmonic modes at Γ, from force constants by displacements in r²SCAN+rVV10, in cells with 1% less and more volume, with the shape and atoms relaxed", "program": "The DFT code, with our own scripts for the modes and their slopes", "known_error": "In our tests on 14 insulators without moments, half of 62 measured slopes, all under 10 cm⁻¹ per GPa, were met within 0.4, and nine in ten within 1.1."}, "notes": ["A Grüneisen parameter is −d ln ν/d ln V, and a slope is that times the frequency over the bulk modulus, both at zero pressure and 0 K.", "In our tests, two codes' Grüneisen parameters differed by up to 0.15 for lines above 170 cm⁻¹, and mostly by up to 0.4 for those from 90 to 150, and none under 90 was compared. For a line near 90 cm⁻¹ that pressure softens fast, they were −5.9 and −4.4.", "Polar modes are taken at their transverse frequencies.", "Wavevectors q are in the reciprocal axes of the conventional cell."], "caution": "Some of these results are doubtful; see the notes after them.", "values": {"highest_mode_slope_cm-1_per_GPa": 1.9, "highest_mode_gruneisen_parameter": 0.12, "least_gruneisen_parameter_of_modes_from_50_cm-1": 0.12, "modes": [{"frequency_cm-1": 131, "symmetry": "Eu", "allowed_in": "infrared", "gruneisen_parameter": 1.4, "slope_cm-1_per_GPa": 7.4, "kinetic_energy_and_motion": "Ti 57%, S 43%; stretches Ti–S"}, {"frequency_cm-1": 247, "symmetry": "Eg", "allowed_in": "Raman", "gruneisen_parameter": 0.2, "slope_cm-1_per_GPa": 2.0, "kinetic_energy_and_motion": "S 100%"}, {"frequency_cm-1": 343, "symmetry": "A1g", "allowed_in": "Raman", "gruneisen_parameter": 0.59, "slope_cm-1_per_GPa": 8.2, "kinetic_energy_and_motion": "S 100%"}, {"frequency_cm-1": 378, "symmetry": "A2u", "allowed_in": "infrared", "gruneisen_parameter": 0.12, "slope_cm-1_per_GPa": 1.9, "kinetic_energy_and_motion": "Ti 57%, S 43%; stretches Ti–S"}], "bulk_modulus_GPa": 25, "percent_change_of_axes_for_1_percent_of_volume": {"a": 0.11, "c": 0.78}}, "measured": ["Measured on TiS2 (P-3m1): bulk modulus 45.9 GPa (by x-ray diffraction under pressure).", "Measured on TiS2 (P-3m1): bulk modulus 45.9 GPa."], "structure": {"cell": {"a": 3.41, "c": 18.91}, "sites": [["Ti", "3a", 0, 0, 0], ["S", "6c", 0, 0, 0.4076]], "relaxed_in": "r²SCAN+rVV10", "starting_structure": "a calculated one from the Materials Project"}, "ground_state": {"method": "r²SCAN+rVV10", "program": "dft", "energy_above_hull_meV_per_atom": 27, "magnetic_order": "none"}, "notes_on_the_results": {"notes": ["Its harmonic spectrum, by frozen waves, has a mode of 38i cm⁻¹ at q = (1/2, 0, 1/2), so the crystal may distort at 0 K, and all of this is for the undistorted structure.", "The remaining notes are on the crystal's structure and ground state.", "The crystal's relaxation moved far from the starting structure.", "The crystal lies 27 meV per atom above another structure of this formula, one from the Materials Project in space group P-3m1.", "In r²SCAN+rVV10, a gap as narrow as this crystal's is often half the real one, or less."]}, "run_times": {"this_property": ["r²SCAN+rVV10 relaxation in a fixed cell, 5 runs (3 atoms, 722 k-points): from 7 s (1 step) to 10 s (3 steps) on 4 vCPUs (AMD EPYC), summing to 44 s.", "r²SCAN+rVV10 finite-difference Γ-point phonons with their ground state, 3 runs (3 atoms, 722 k-points): 10 to 15 s each on 16 vCPUs (AMD EPYC), summing to 35 s.", "Together these used 12 vCPU-minutes."]}}